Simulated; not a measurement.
{"series": "Guests making the same hops into vacancies of amorphous Cu₅₀Zr₅₀, in which only the guest changes", "guest": "Au", "host": "amorphous Cu₅₀Zr₅₀", "what": "One Au atom on a site of Cu or Zr, hopping into a vacancy of that site's element beside it. A real glass needn't diffuse by vacancies, which can close up, above all when it's warm.", "method": "Plane-wave PAW DFT in our DFT code, in neutral cells at the host's own lattice, with a Gaussian smearing of 0.1 eV and no vibrational terms. r²SCAN relaxed the atoms to about 0.025 eV/Å, and ran climbing-image elastic bands to 0.06, at the one k-point (¼, ¼, ¼) and without the program's default test that a top has only one unstable direction. Its energies are single points with a search for lower electronic states, on a shifted 2×2×2 mesh, with a smooth cutoff centred on 510 eV, and are extrapolated to no smearing. PBEsol and RPBE have the same structures, scaled to the host's volume in that functional, with no relaxation or search of their own, so a very low barrier can come out negative. They start from r²SCAN's state, or for a foreign guest from V to Ni afresh, with a moment on it.", "search": "The learned potential PET-MAD-S 1.6 tried 96 random vacancies, each with up to three of its nearest like atoms. 54 stayed open at both ends of a hop with a barrier, and each took its easiest such hop. r²SCAN ran 12 of them for the host's own atom, and these are among those that it confirmed. So they aren't a fair sample of all its sites, and probably favour that atom over a guest. A guest starts from that atom's band. The potential also relaxed three bowed paths for it, and r²SCAN ran the lowest that went another way, if that was about as low. Other neighbours' hops, and the vacancy's way back round the guest, weren't tried.", "definitions": "The substitution energy is that of exchanging a host atom for the guest, with both elements as reservoirs. It and the binding count from any lower state to which the host relaxed once its atom was put back (host_settled_by_eV). A vacancy's formation energy is against its own element too. The binding is positive where the guest makes the vacancy cheaper to form. The barrier is the path's top over its start. The activation over the host's own atom is the guest's barrier, less that atom's on the same hop and less the binding. An element's reference is its crystal, relaxed in each functional: face-centred cubic Au; face-centred cubic Cu; hexagonal close-packed Zr. A rate is (kT/h) exp(−barrier/kT), with that prefactor assumed, for a guest that is already at the start. It ignores the hop back, and so is no rate of diffusion. Neighbours lie within 0.45 Å of the sum of the two covalent radii. Charges and volumes are Bader's, and are null where the program warned of unstable basins at or beside the guest, and for Be, whose charges proved erratic. Moments are Hirshfeld's, and in a host that is otherwise no magnet a small one on the cell alone may be an artefact. atoms_near lists those within 3.6 Å of the guest, by their x, y and z from it in Å. band is at the one k-point, and gives each image's distance of the guest from its start in Å, and its energy in eV. Of the other bands, an unfinished one was usually stopped as too high, so its top is no saddle, and one to no well ends under 0.05 eV below its top. band's_warnings are the program's own codes. estimated_change_at_a_relaxed_volume_eV comes from the pressures and the bulk modulus, and isn't included in any value.", "lab_check": "This missed its check. In 14 cases in glasses of metals alone, changes between guests in the main method's mean activation over the host's own atom were set against those in measured activation energies of diffusion (Hahn et al., 1987; Dörner and Mehrer, 1991; Sharma et al., 1994; Faupel et al., 2003). They were off by a mean of 0.28 eV, or 99% of their measured size, and 3 of the 6 over 0.3 eV had the right sign. No barrier, binding, substitution energy or vacancy's energy was checked by itself.", "known_errors": "Sites differ, and one guest's barriers in one host scatter by a median 60% of their mean. A missed path leaves a barrier too high. Twice as many bowed paths from another seed moved 48 barriers by a mean of 0.000 eV (0.0% of their mean size). Going from the one k-point to the mesh moved 1309 barriers of voids and vacancies by a mean of 0.05 eV (5% of their mean size), and a 3×3×3 mesh then moved 16 voids' barriers by a mean of 0.02 eV (1% of their mean size). VASP's r²SCAN, on the same structures, differed from 23 barriers by a mean of 0.005 eV (0.5% of their mean size). The test of a top's order left 13 voids' barriers unchanged, 12 of them in metallic glasses. Three more, in trial cells of nitrides, gave no comparison, as the repeat found a lower start. No larger cell was tried.", "the_host": {"cells": "3 periodic cells with no surface, chosen from four or five for a low energy and no strong Bragg peak, though so small a cell can be partly ordered or demixed. Learned potentials quenched them from the melt (NEP89, under 1 GPa, at about 1 and 6 K/ps). The learned PET-MAD-S 1.6 annealed each briefly and kept whichever of 530 or more local disturbances, swaps of unlike atoms among them, lowered it, and r²SCAN relaxed it to about zero stress. Such a glass can still settle further, and a deposited film can be more porous, less pure or crystalline.", "atoms_in_a_cell": {"Cu": 50, "Zr": 50}, "in_r²SCAN_without_spin": {"density_g_cm3": 7.39, "one_cell's_rough_bulk_modulus_GPa": 120, "states_at_the_Fermi_level_per_eV_and_atom": 0.82}}, "over_the_hops": {"on_Cu_sites": {"substitution_energy_eV": {"count": 3, "mean": {"r²SCAN": -0.72, "PBEsol": -0.67, "RPBE": -0.63}, "r²SCAN's_range": [-1.05, -0.55], "r²SCAN's_standard_error": 0.16, "methods'_agreement_beyond_0.05_eV": {"on_each_member's_sign": {"agree": 3, "disagree": 0}, "on_each_pair's_order": {"agree": 2, "disagree": 0, "too_close_to_tell": 1}}}, "binding_to_the_vacancy_eV": {"count": 3, "mean": {"r²SCAN": 0.21, "PBEsol": 0.2, "RPBE": 0.19}, "r²SCAN's_range": [0.02, 0.43], "r²SCAN's_standard_error": 0.12, "methods'_agreement_beyond_0.05_eV": {"on_each_member's_sign": {"agree": 2, "disagree": 0, "too_close_to_tell": 1}, "on_each_pair's_order": {"agree": 3, "disagree": 0}}}, "barrier_eV": {"count": 3, "mean": {"r²SCAN": 0.85, "PBEsol": 0.83, "RPBE": 0.77}, "r²SCAN's_range": [0.1, 1.95], "r²SCAN's_standard_error": 0.56, "methods'_agreement_beyond_0.05_eV": {"on_each_member's_sign": {"agree": 3, "disagree": 0}, "on_each_pair's_order": {"agree": 3, "disagree": 0}}}, "activation_over_the_host's_own_atom_eV": {"count": 3, "mean": {"r²SCAN": -0.21, "PBEsol": -0.19, "RPBE": -0.17}, "r²SCAN's_range": [-0.45, 0.07], "r²SCAN's_standard_error": 0.15, "methods'_agreement_beyond_0.05_eV": {"on_each_member's_sign": {"agree": 2, "disagree": 0, "too_close_to_tell": 1}, "on_each_pair's_order": {"agree": 3, "disagree": 0}}}}, "on_Zr_sites": {"substitution_energy_eV": {"count": 1, "mean": {"r²SCAN": -0.44, "PBEsol": -0.5, "RPBE": -0.4}, "methods'_agreement_beyond_0.05_eV": {"on_each_member's_sign": {"agree": 1, "disagree": 0}}}, "binding_to_the_vacancy_eV": null, "barrier_eV": null, "activation_over_the_host's_own_atom_eV": null}}, "hops": [{"hop": 1, "cell": 1, "between_sites_of": "Cu", "doubts": ["Some of these results are doubtful; see the notes after them."], "barrier_eV": {"r²SCAN": 0.49, "PBEsol": 0.57, "RPBE": 0.56}, "end_over_start_eV": {"r²SCAN": 0.5, "PBEsol": 0.6, "RPBE": 0.59}, "substitution_energy_eV": {"r²SCAN": -0.55, "PBEsol": -0.53, "RPBE": -0.5}, "binding_to_the_vacancy_eV": {"r²SCAN": 0.16, "PBEsol": 0.17, "RPBE": 0.2}, "activation_over_the_host's_own_atom_eV": {"r²SCAN": -0.25, "PBEsol": -0.18, "RPBE": -0.14}, "barrier_of_the_host's_own_atom_eV": {"r²SCAN": 0.57, "PBEsol": 0.59, "RPBE": 0.5}, "vacancy's_formation_energy_with_no_guest_eV": {"r²SCAN": 0.63, "PBEsol": 0.57, "RPBE": 0.49}, "log10_of_the_hop's_rate_per_s": {"100 °C": {"r²SCAN": 6.3, "PBEsol": 5.2, "RPBE": 5.3, "spread": 1.1}, "400 °C": {"r²SCAN": 9.5, "PBEsol": 8.9, "RPBE": 8.9, "spread": 0.6}}, "in_r²SCAN": {"with_no_vacancy": {"distance_from_the_site_Å": 0.1, "neighbours": {"Cu": {"count": 4, "shortest_Å": 2.55, "mean_Å": 2.69}, "Zr": {"count": 6, "shortest_Å": 2.76, "mean_Å": 2.85}}, "charge_e": -1.52, "volume_Å³": 23.0, "moment_μB": 0.0}, "at_the_start": {"neighbours": {"Cu": {"count": 3, "shortest_Å": 2.73, "mean_Å": 2.79}, "Zr": {"count": 6, "shortest_Å": 2.75, "mean_Å": 2.87}}, "charge_e": -1.52, "volume_Å³": 24.8, "moment_μB": 0.0, "atoms_near": "Cu -2.19 0.61 1.52; Zr 2.00 -1.89 -0.04; Zr -2.28 0.77 -1.37; Zr 1.79 2.01 -0.81; Cu 0.03 0.90 -2.66; Cu 2.30 0.51 1.55; Zr 0.06 1.89 2.21; Zr 0.08 -1.37 2.58; Zr -2.17 -2.05 0.56; Cu -1.29 2.86 0.09; Cu -0.74 -2.64 -1.67"}, "at_the_top": {"neighbours": {"Cu": {"count": 6, "shortest_Å": 2.5, "mean_Å": 2.81}, "Zr": {"count": 5, "shortest_Å": 2.73, "mean_Å": 2.94}}, "charge_e": -1.26, "volume_Å³": 24.2, "moment_μB": 0.0, "atoms_near": "Cu -0.83 -2.32 -0.42; Cu -0.02 2.05 -1.49; Zr 2.11 -0.91 1.47; Cu 0.32 -1.08 -2.50; Zr -2.12 1.83 0.19; Cu -1.58 0.41 -2.42; Zr 2.46 0.36 -1.67; Zr -2.03 -1.20 1.91; Cu 1.57 -2.52 -0.68; Cu -2.95 -0.80 -0.47; Zr 1.64 2.59 0.66"}, "moving_most_across_the_top": "the guest", "at_the_end": {"neighbours": {"Cu": {"count": 6, "shortest_Å": 2.5, "mean_Å": 2.78}, "Zr": {"count": 5, "shortest_Å": 2.74, "mean_Å": 2.94}}, "charge_e": -1.26, "volume_Å³": 23.9, "moment_μB": 0.0}, "jump_Å": 1.75, "neighbours_left_behind": 4, "other_atoms_that_moved_over_1_Å": [], "band": [[0.0, 0.0], [0.3, 0.05], [0.7, 0.27], [1.2, 0.41], [1.5, 0.45], [1.7, 0.48], [1.8, 0.47]], "moved_with_spin": false, "rise_in_the_cell's_pressure_from_start_to_top_GPa": 0.2, "estimated_change_at_a_relaxed_volume_eV": {"barrier": 0.0}}, "notes_on_the_results": {"doubts": ["The end lies under 0.05 eV below the top, on the band or in the single points, so the guest may fall straight back."]}}, {"hop": 2, "cell": 1, "between_sites_of": "Zr", "no_barrier": "Beside this guest, a host atom (Cu) moved into the vacancy, so the guest doesn't make this hop.", "no_binding": "The vacancy didn't stay open beside this guest.", "substitution_energy_eV": {"r²SCAN": -0.44, "PBEsol": -0.5, "RPBE": -0.4}, "barrier_of_the_host's_own_atom_eV": {"r²SCAN": 0.26, "PBEsol": 0.25, "RPBE": 0.29}, "vacancy's_formation_energy_with_no_guest_eV": {"r²SCAN": 2.32, "PBEsol": 2.31, "RPBE": 2.01}, "in_r²SCAN": {"with_no_vacancy": {"distance_from_the_site_Å": 0.1, "neighbours": {"Cu": {"count": 5, "shortest_Å": 2.7, "mean_Å": 2.73}, "Zr": {"count": 7, "shortest_Å": 2.93, "mean_Å": 3.15}}, "charge_e": -1.2, "volume_Å³": 23.6, "moment_μB": 0.0}, "at_the_start": {"neighbours": {"Cu": {"count": 5, "shortest_Å": 2.66, "mean_Å": 2.72}, "Zr": {"count": 7, "shortest_Å": 2.86, "mean_Å": 3.1}}, "charge_e": null, "moment_μB": 0.0, "atoms_near": "Cu -1.15 0.24 -2.39; Cu -0.86 2.08 1.45; Cu -1.52 -2.22 0.38; Cu 0.74 -2.23 1.45; Cu 1.66 1.98 1.13; Zr 2.64 -1.10 0.01; Zr -0.45 2.74 -1.03; Zr 0.23 -2.37 -1.87; Zr -2.94 0.40 0.62; Zr -1.26 -0.49 2.74; Zr 1.71 0.16 -2.80; Zr 1.75 0.04 2.99; Cu 2.37 2.33 -1.25"}}}, {"hop": 3, "cell": 2, "between_sites_of": "Cu", "barrier_eV": {"r²SCAN": 1.95, "RPBE": 1.7}, "end_over_start_eV": {"r²SCAN": -0.11, "PBEsol": -0.16, "RPBE": -0.09}, "substitution_energy_eV": {"r²SCAN": -1.05, "PBEsol": -1.0, "RPBE": -0.92}, "binding_to_the_vacancy_eV": {"r²SCAN": 0.02, "PBEsol": -0.02, "RPBE": -0.01}, "activation_over_the_host's_own_atom_eV": {"r²SCAN": 0.07, "PBEsol": 0.05, "RPBE": 0.03}, "barrier_of_the_host's_own_atom_eV": {"PBEsol": 1.83}, "vacancy's_formation_energy_with_no_guest_eV": {"PBEsol": 1.41, "RPBE": 1.33}, "log10_of_the_hop's_rate_per_s": {"100 °C": {"r²SCAN": -13.4, "PBEsol": -12.3, "RPBE": -10.1, "spread": 3.3}, "400 °C": {"r²SCAN": -1.4, "PBEsol": -0.8, "RPBE": 0.4, "spread": 1.8}}, "in_r²SCAN": {"with_no_vacancy": {"distance_from_the_site_Å": 0.1, "neighbours": {"Cu": {"count": 1, "shortest_Å": 2.75, "mean_Å": 2.75}, "Zr": {"count": 9, "shortest_Å": 2.73, "mean_Å": 2.94}}, "charge_e": null, "moment_μB": 0.0, "cell's_moment_μB": 2.5}, "at_the_start": {"neighbours": {"Cu": {"count": 1, "shortest_Å": 2.74, "mean_Å": 2.74}, "Zr": {"count": 9, "shortest_Å": 2.74, "mean_Å": 2.93}}, "charge_e": null, "moment_μB": 0.0, "cell's_moment_μB": 0.9}, "at_the_top": {"neighbours": {"Cu": {"count": 1, "shortest_Å": 3.02, "mean_Å": 3.02}, "Zr": {"count": 6, "shortest_Å": 2.68, "mean_Å": 2.88}}, "charge_e": -1.6, "volume_Å³": 28.5, "moment_μB": 0.0, "cell's_moment_μB": 0.4}, "moving_most_across_the_top": "the guest", "at_the_end": {"neighbours": {"Cu": {"count": 1, "shortest_Å": 2.69, "mean_Å": 2.69}, "Zr": {"count": 9, "shortest_Å": 2.75, "mean_Å": 3.0}}, "charge_e": -1.96, "volume_Å³": 27.4, "moment_μB": 0.0, "cell's_moment_μB": 1.0}, "jump_Å": 3.34, "neighbours_left_behind": 6, "other_atoms_that_moved_over_1_Å": [], "band": [[0.0, 0.0], [0.1, 0.08], [0.4, 0.54], [0.8, 1.14], [1.4, 1.72], [1.9, 1.96], [2.5, 1.39], [3.0, 0.47], [3.2, 0.12], [3.3, -0.01], [3.3, -0.05]], "moved_with_spin": false, "rise_in_the_cell's_pressure_from_start_to_top_GPa": 0.2, "estimated_change_at_a_relaxed_volume_eV": {"barrier": 0.0}}}, {"hop": 4, "cell": 3, "between_sites_of": "Cu", "barrier_eV": {"r²SCAN": 0.1, "PBEsol": 0.07, "RPBE": 0.05}, "end_over_start_eV": {"r²SCAN": -0.68, "PBEsol": -0.71, "RPBE": -0.6}, "substitution_energy_eV": {"r²SCAN": -0.55, "PBEsol": -0.5, "RPBE": -0.49}, "binding_to_the_vacancy_eV": {"r²SCAN": 0.43, "PBEsol": 0.44, "RPBE": 0.37}, "activation_over_the_host's_own_atom_eV": {"r²SCAN": -0.45, "PBEsol": -0.45, "RPBE": -0.4}, "barrier_of_the_host's_own_atom_eV": {"r²SCAN": 0.12, "PBEsol": 0.07, "RPBE": 0.08}, "log10_of_the_hop's_rate_per_s": {"100 °C": {"r²SCAN": 11.5, "PBEsol": 12.0, "RPBE": 12.2, "spread": 0.7}, "400 °C": {"r²SCAN": 12.4, "PBEsol": 12.7, "RPBE": 12.8, "spread": 0.4}}, "in_r²SCAN": {"with_no_vacancy": {"distance_from_the_site_Å": 0.1, "neighbours": {"Cu": {"count": 3, "shortest_Å": 2.55, "mean_Å": 2.61}, "Zr": {"count": 7, "shortest_Å": 2.72, "mean_Å": 2.9}}, "charge_e": null, "moment_μB": 0.0, "cell's_moment_μB": 1.3}, "at_the_start": {"neighbours": {"Cu": {"count": 2, "shortest_Å": 2.86, "mean_Å": 2.86}, "Zr": {"count": 7, "shortest_Å": 2.74, "mean_Å": 2.89}}, "charge_e": -1.78, "volume_Å³": 27.2, "moment_μB": 0.0, "cell's_moment_μB": 1.1, "atoms_near": "Zr 1.08 -2.08 -1.41; Zr -0.10 2.70 -0.70; Zr -1.56 -2.01 1.17; Zr 2.75 0.52 0.10; Cu -1.64 -1.73 -1.58; Zr -2.71 0.87 0.35; Cu 1.47 0.64 -2.38; Zr 1.50 -1.67 2.11; Zr -1.34 0.78 -2.79; Cu 1.15 2.83 1.70"}, "at_the_top": {"neighbours": {"Cu": {"count": 1, "shortest_Å": 3.01, "mean_Å": 3.01}, "Zr": {"count": 7, "shortest_Å": 2.78, "mean_Å": 2.95}}, "charge_e": -1.7, "volume_Å³": 27.4, "moment_μB": 0.0, "cell's_moment_μB": 0.4, "atoms_near": "Zr 2.73 0.31 -0.45; Zr -1.60 -2.22 0.59; Zr -0.21 2.52 -1.27; Zr -2.79 0.69 -0.19; Zr 1.51 -1.90 1.66; Zr 0.94 -2.14 -1.83; Cu 1.05 2.58 1.14; Cu 1.40 0.47 -2.92; Cu -1.74 -1.94 -2.15; Zr -2.00 0.97 2.63; Cu 2.57 0.94 2.12; Cu -0.76 -1.49 3.10; Cu -1.57 3.00 1.07"}, "moving_most_across_the_top": "the guest", "at_the_end": {"neighbours": {"Cu": {"count": 4, "shortest_Å": 2.7, "mean_Å": 2.78}, "Zr": {"count": 7, "shortest_Å": 2.87, "mean_Å": 2.96}}, "charge_e": null, "moment_μB": 0.0, "cell's_moment_μB": 0.1}, "jump_Å": 1.69, "neighbours_left_behind": 4, "other_atoms_that_moved_over_1_Å": [], "band": [[0.0, 0.0], [0.2, 0.05], [0.6, 0.11], [1.0, -0.06], [1.4, -0.38], [1.6, -0.61], [1.7, -0.66]], "moved_with_spin": false, "rise_in_the_cell's_pressure_from_start_to_top_GPa": -0.1, "estimated_change_at_a_relaxed_volume_eV": {"barrier": 0.0}}}], "run_times": ["r²SCAN relaxations and elastic bands in our DFT code, for a hop into a vacancy, 6 runs (99 atoms): 24 to 49 s each on one H100.", "searches for lower electronic states, and single points in r²SCAN, PBEsol and RPBE, in our DFT code, 6 runs (99 to 100 atoms): 63 to 304 s each on one H200.", "a search for paths on the learned potential PET-MAD-S 1.6, 4 runs (99 atoms): 121 to 630 s each on 4 vCPUs (Intel Xeon).", "searches for lower electronic states, and single points in r²SCAN, PBEsol and RPBE, in our DFT code, 9 runs (99 to 100 atoms): 48 to 292 s each on one H100.", "r²SCAN relaxations in our DFT code, of a guest on the host's site, 4 runs (100 atoms): 205 to 485 s each on 8 vCPUs (Intel Xeon).", "r²SCAN relaxations and elastic bands in our DFT code, for a hop into a vacancy, 2 runs (99 atoms): 30 to 34 s each on one H200.", "r²SCAN relaxation of an element's crystal in our DFT code, 3 runs (1 to 2 atoms): 7 to 12 s each on 8 vCPUs (AMD EPYC).", "PBEsol relaxation of an element's crystal in our DFT code, 3 runs (1 to 2 atoms): 7 to 8 s each on 8 vCPUs (AMD EPYC).", "RPBE relaxation of an element's crystal in our DFT code, 3 runs (1 to 2 atoms): 7 to 9 s each on 8 vCPUs (AMD EPYC)."]}